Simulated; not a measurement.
{"title": "Selective deposition: MoCl₅ [molybdenum pentachloride] on a layer of the inhibitor SiMe₃(NMe₂) [(dimethylamino)trimethylsilane] on bare NiSi(010), in the setting Pnma, whose b is the shortest axis", "layer": {"each_molecule_binds_by": "SiMe₃(NMe₂) → SiC₅H₁₄N* + ½ H₂", "molecules_in_the_full_cell": 1, "molecules_per_nm2": 0.9, "note": "The layer is taken as given here, whether or not it would form and last at a process's temperature."}, "notation": "A star marks what is bound to the surface, and an inhibitor's group is written as its formula in square brackets.", "series": [{"series": "Selective deposition: MoCl₅ [molybdenum pentachloride] on a layer of SiMe₃(NMe₂) [(dimethylamino)trimethylsilane] on each surface", "what_changes": "the surface"}, {"series": "Selective deposition: each precursor on a layer of SiMe₃(NMe₂) [(dimethylamino)trimethylsilane] on bare NiSi(010), in the setting Pnma, whose b is the shortest axis", "what_changes": "the precursor"}, {"series": "Selective deposition: MoCl₅ [molybdenum pentachloride] on a layer of each inhibitor on bare NiSi(010), in the setting Pnma, whose b is the shortest axis", "what_changes": "the inhibitor"}], "method": {"slab": "The slab was cut from the bulk crystal, with 5 atomic layers. The lowest 2 are held at the bulk's places. Learned potentials proposed the layer's packing. For this record DFT relaxed all but the 32 held atoms of the slab's 101 (Ni₄₀Si₄₁C₅H₁₄N), in a periodic cell of 10.18 by 11.09 Å at 90° (1.13 nm²) that is 25 Å high.", "dft": "Plane-wave PAW DFT, with a cutoff of 510 eV (around which the plane waves fade out), a 2×2 mesh of k-points shifted from Γ by 0.5 and 0.5 of a step, Gaussian smearing of 0.2 eV and a dipole correction. Each gas is one molecule in a box, at the same cutoff. Structures were converged on r²SCAN+rVV10's own forces, to 0.05 eV/Å, or at worst 0.1, unless a doubt says otherwise, by our optimiser, in which a learned potential only chooses the next point. Each energy is then a single point with a search for lower electronic states, magnetic ones included. The values in optB88-vdW and rev-vdW-DF2 are such single points on r²SCAN+rVV10's structures, and not those methods' own minima or saddles.", "search": "The structures were proposed by the potential PET-MAD (PET-MAD-S 1.6, learned from r²SCAN without spin), with D3(BJ) added. For binding, the whole precursor was dropped on the layer from up to 32 starts, and the lowest were briefly annealed with the layer. A reaction's own start counts as bound too, unless the potential's way in to it has a hump that would hinder it. A lower start behind such a hump is noted, or listed as a reaction if it binds by over 1.8 eV. Each search's energies count from the lowest, in DFT, of a few forms of the layer alone, among them any lower one that it had itself made. These reactions were searched, unless a note says otherwise: the sort that is fastest on the clean face and up to two others, at the roomiest places that the layer leaves, and the likeliest of a few sorts of attack on the inhibitor. For each, the precursor was lowered into the layer from up to 32 starts, held with its bonds half made, and annealed. The lowest structures were climbed to saddles, or scanned along those bonds. Where the top was low, the precursor was also drawn back out by stages, to look for a higher point on its way in. DFT then converged the best path's top and its products, but didn't follow the path between them. A saddle has a negative curvature in DFT along the reacting bonds, and may have soft unstable motions besides. Where none was reached, the top is a structure that springs held, without the springs' energy, which can lie above or below the true saddle. Where the way in has a top too, the values are for the one whose free energy at 500 K is estimated to be higher, and each rate takes whichever is higher by its own method and temperature. A second learned potential also annealed some of the best structures, and its structure is used where DFT found that clearly lower. A lower pose or path, or another reaction altogether, may exist.", "warnings": "The optimiser's points go through the program's interface for dynamics, which can warn of a trajectory's energy whenever the search jumps to an unrelated structure. A real change of electronic state at a given structure shows against its single point, and is then listed as a doubt.", "states": "All of these are r²SCAN+rVV10's, unless a key names another method. An atom's number is its place in the cell, and a bonded neighbour is any atom within about 1.3 times the sum of the covalent radii, which at a saddle can be a mere contact. Energies count from the surface before the step, with any arriving gas far away. Atoms' moments are Hirshfeld's. The dipole is the whole cell's, and is positive where its positive end is on top. The room above a site is the mean distance to the inhibitors' nearest heavy atom from points 1.5, 3 and 4.5 Å above it, each counted up to 6 Å. Positions are those of the precursor and the atoms that hold it, with the vacuum along +z.", "rates": "Rates are by transition-state theory, from each named method's energies on r²SCAN+rVV10's structures, with a value for each temperature. The spread is the range of the methods' logarithms. rev-vdW-DF2 and optB88-vdW are close kin, so their agreement shows little. Gases are ideal, with their translation, rigid rotation, symmetry number and spin. Vibrations from the clean face are r²SCAN+rVV10's harmonic ones for the same sort of state without the inhibitor, so they leave out any entropy that crowding takes. Estimated vibrations come from a rule of ours, which turns a gas's rigid motions into soft vibrations and is fitted to calculated ones, so their prefactors are only typical ones. On 919 calculated states, most of them outside that fit, it misses the free energy's thermal part by 12% on average (about 13-fold in a rate at 280 °C), and by far more with bulky ligands, so it's shifted to match a like calculated state where there is one. Every site is taken to cover 0.2 nm², to match the calculated one, to ignore its neighbours and to trap each molecule that strikes it while it's empty. Desorption follows from that by detailed balance. “At once” marks a constant over kT/h, about 10¹³ s⁻¹, where this theory fails and no spread is given. A reaction's rate is how fast an unreacted site is converted for good, if that were its only reaction. A product can fall back until its by-product leaves, or until a further step uses it up, which is assumed to take a second. Only the time that a site spends unreacted is counted, so a rate can exceed that step's. The rate includes the wait for a molecule, so it can't exceed the collisions, and methods that all reach that limit may still differ on the barrier. Tunnelling, other conformers and a weakly bound molecule's free gliding are left out, so the spread isn't the whole error. These are single steps on an ideal face, and not rates of growth."}, "known_errors": ["This method's transition states missed our check against measurements: r²SCAN+rVV10 put 18 of 19, mostly of small molecules on silicon and metals, lower against the gas than experiments do, and was off by 0.38 eV on average (76% of their mean size, or 3.7 decades in a rate at 250 °C), and rev-vdW-DF2 by 0.30 eV (59%). A second check judged r²SCAN+rVV10's mean errors by pass marks that we fixed beforehand. Its measurements are mostly of small molecules, and its desorptions mostly of weakly bound ones, near 200 K. The 55 free-energy barriers to desorption from metals were 22% off, mostly too high, which passes, but is no better than guessing one value for all (rev-vdW-DF2 was 30% off, mostly too low, and misses). Without Au and Ag r²SCAN+rVV10's error is 32%, which would miss. The 31 on bare oxides and graphite were 18% off, which passes (rev-vdW-DF2 was 29% off, and misses). The 20 prefactors of desorption were 1.5 decades off, mostly too high, which only just passes, but is no better than guessing one value for all. The 16 free-energy barriers to a first reaction on metals were 26% off, mostly too low, which misses (rev-vdW-DF2 was 26% off, mostly too low, and misses). The 14 free-energy barriers to a layer's decomposition on metals were 51% off, mostly too high, which misses, and is no better than guessing one value for all (rev-vdW-DF2 was 50% off, and misses). The worst was four times too high, in a perfect layer that left its fragments no free site, and 3 more layers gave no value. The 10 chances that a precursor reacts at a collision were 4.2 decades off, too high in 8, which misses, and is no better than guessing one value for all (rev-vdW-DF2 was 4.0 decades off, too high in 8, and misses). About half of those references are our estimates from the dose that saturates a face, whereas the calculation is for its best site. The 12 chances that H₂ or CH₄ reacts at a collision with a metal were 1.6 decades off, too high in 12, which passes (rev-vdW-DF2 was 1.0 decades off, too high in 10, and passes). The 43 full layers' densities were 27% off, which misses. On metals the outcome was right for 42 of 43 molecules that react on heating, and 18 of 27 that leave whole, which misses. Another 5 of its slowest cases hadn't ended. No rate was checked for a precursor of Mo, Ru or Hf, on a native oxide, or for any precursor on a layer.", "The layer is one packing in a small periodic cell, on an ideal slab, and a missing molecule repeats in every cell. A real layer has a range of gaps, and boundaries and dirt, and can spread aside to make room. A co-reactant can also change it, as by hydrolysing a silane's remaining ligands. So these numbers don't say whether a real film grows. No barrier in a layer has been checked against a measurement.", "Forty cases on layers were searched again, from another seed and with twice the effort. In r²SCAN+rVV10, 76 bound states moved by 0.06 eV on average (5% of the binding), and three were lower by 0.2 to 0.9 eV. 126 reactions' tops moved by 0.15 eV (13% of their mean distance from the gas's level): 12 were lower by 0.2 to 1.3 eV, and 14 higher by 0.2 to 1.0. So the fastest rate at 250 °C moved over a hundredfold on 17 of 75 faces. Both searches share their potentials and their rules for sites, and can miss the same path.", "Outside the rates, energies are electronic ones, extrapolated to no smearing, with no zero-point, thermal or entropy terms and no spin–orbit coupling. They hold for this slab and coverage, and the slab's size wasn't varied for this case.", "These are calculated steps on ideal slabs, and no forecast of whether or where a film grows, even where the methods agree. A rule that we built on such steps called 22 of 50 published cases of selective deposition rightly (44%), where always saying “no selectivity” gets 25.", "The NiSi(010) slab isn't in its lowest form. The values here count from the slab as it was prepared, unless they say otherwise. We didn't test whether a state has taken a lower form."], "on_the_full_layer": {"the_layer_alone": {"room_above_the_roomiest_site_Å": 4.7, "work_function_eV": 3.29, "dipole_e_Å": 1.02}, "binding": {"value": {"quantity": "adsorption energy of the whole precursor, which is negative where it binds", "eV": {"r²SCAN+rVV10": -4.07, "optB88-vdW": -3.49, "rev-vdW-DF2": -3.36}, "agreement": "The slab's 3 methods with dispersion agree on the sign, and span 0.71 eV, or 17% of r²SCAN+rVV10's value."}, "held_by": "bonding of its Mo to the face's Si, bonding of its Cl to the face's Si and bonding of its Cl to the face's Ni", "shortest_distances_Å": {"its Cl to the face's Ni": 2.33, "its Cl to the face's Si": 2.27, "its Mo to the face's Si": 2.43}, "height_of_its_Mo_above_the_undisturbed_layer's_highest_heavy_atom_Å": -2.3, "bader_charge_of_the_bound_molecule_e": -1.6, "changes_among_the_surface's_own_bonds": "Si73–Si77 and Si75–Si79 parted"}, "reactions": [{"sort": "scission of its Mo–Cl bond", "equation": "MoCl₅ → MoCl₄* + Cl*", "outcome": "DFT converged a saddle. On the way in between the inhibitors, the potential found no hump that lay above both its own top of the reaction and a level 1.1 eV under the gas.", "doubts": ["Some of these results are doubtful; see the notes after them."], "values": [{"quantity": "energy of the saddle, from the layer and the gas apart", "eV": {"r²SCAN+rVV10": -3.56, "optB88-vdW": -3.26, "rev-vdW-DF2": -3.15}, "agreement": "The slab's 3 methods with dispersion agree on the sign, and span 0.41 eV, or 12% of r²SCAN+rVV10's value."}, {"quantity": "barrier, from the bound precursor to the saddle", "eV": {"r²SCAN+rVV10": 0.5, "optB88-vdW": 0.23, "rev-vdW-DF2": 0.2}, "agreement": "The slab's 3 methods with dispersion span 0.30 eV, or 60% of r²SCAN+rVV10's value."}, {"quantity": "reaction energy with all the products on the surface, from the layer and the gas apart", "eV": {"r²SCAN+rVV10": -3.98, "optB88-vdW": -3.54, "rev-vdW-DF2": -3.41}, "agreement": "The slab's 3 methods with dispersion agree on the sign, and span 0.57 eV, or 14% of r²SCAN+rVV10's value."}], "states": [{"state": "the reaction's top", "energy_eV": -3.56, "lengths_Å": {"Mo102–Cl104": 2.83, "Mo102–Si79": 2.46, "Cl104–Si79": 2.82}, "height_of_its_Mo_above_the_undisturbed_layer's_highest_heavy_atom_Å": -2.5, "other_changes_among_the_surface's_own_bonds": "Si73–Si77 parted", "bonded_neighbours_Å": {"Si79": "Ni49 2.24, Ni72 2.27, Ni55 2.28, Ni68 2.31, Mo102 2.46, Si58 2.53, Si73 2.77", "Mo102": "Cl107 2.35, Cl105 2.41, Cl103 2.45, Cl106 2.52, Cl104 2.83, Si79 2.46, Si73 2.77", "Cl104": "Ni68 2.60, Si75 2.69, Mo102 2.83"}, "bader_charges_e": {"Si79": 0.53, "Mo102": 1.35, "Cl104": -0.58}, "moments_muB": {"cell": 1.11, "Si79": -0.02, "Mo102": 1.08, "Cl104": 0.0}, "work_function_eV": 4.6, "dipole_e_Å": 0.23}, {"state": "the products on the surface", "energy_eV": -3.98, "lengths_Å": {"Mo102–Cl104": 4.07, "Mo102–Si79": 2.5, "Cl104–Si79": 3.45}, "height_of_its_Mo_above_the_undisturbed_layer's_highest_heavy_atom_Å": -2.5, "other_changes_among_the_surface's_own_bonds": "Si73–Si77, Si75–Si77 and Si75–Si79 parted", "bonded_neighbours_Å": {"Si79": "Ni49 2.28, Ni72 2.28, Ni68 2.30, Ni55 2.32, Mo102 2.50, Si58 2.56, Si73 2.92", "Mo102": "Cl107 2.33, Cl105 2.38, Cl106 2.46, Cl103 2.48, Si79 2.50, Si73 2.71", "Cl104": "Si75 2.14"}, "bader_charges_e": {"Si79": 0.42, "Mo102": 1.31, "Cl104": -0.78}, "moments_muB": {"cell": 1.27, "Si79": -0.01, "Mo102": 1.19, "Cl104": 0.0}, "work_function_eV": 4.41, "dipole_e_Å": 0.36}], "positions_Å": {"the reaction's top": "Ni49 10.25 1.75 10.79; Ni55 7.70 1.09 10.90; Si58 11.11 -0.49 11.00; Ni66 12.67 -0.90 12.70; Ni68 7.52 -0.90 12.55; Ni71 10.10 3.79 12.68; Ni72 10.10 -1.56 12.72; Si73 11.64 2.01 12.73; Si75 6.71 2.25 12.55; Si79 9.31 0.55 12.43; Mo102 10.33 0.53 14.67; Cl103 9.85 -1.86 14.98; Cl104 7.51 0.69 14.60; Cl105 12.61 -0.19 14.98; Cl106 10.02 3.02 14.84; Cl107 10.00 0.79 16.98"}, "notes_on_the_results": {"doubts": ["Its saddle wasn't followed down to the reactants and the products."]}}], "not_searched": ["No further reaction was searched, since in the learned potential the precursor reacts freely with the face itself."], "note_on_the_rates": "The bound precursor hardly leaves at these temperatures, so its metal is taken up however slowly it then reacts.", "rates": {"celsius": [250, 400, 550], "gas_pressure_Pa": 10, "log10_collisions_with_a_site_per_second": [4.1, 4.1, 4.0], "the_whole_molecule": {"vibrations": "estimated", "entropy_of_adsorption_J_per_mol_K_at_400_C_and_1_bar": -185, "desorption": {"log10_prefactor_per_second_at_400_C": 17.5, "arrhenius_activation_energy_eV_at_400_C": {"r²SCAN+rVV10": 3.92, "rev-vdW-DF2": 3.21, "optB88-vdW": 3.35}, "log10_rate_constant_per_second": {"r²SCAN+rVV10": [-20.3, -11.8, -6.5], "rev-vdW-DF2": [-13.4, -6.5, -2.2], "optB88-vdW": [-14.7, -7.5, -3.0], "spread": [6.9, 5.3, 4.3]}}, "log10_share_of_sites_taken_if_it_did_not_react": {"r²SCAN+rVV10": [0.0, 0.0, 0.0], "rev-vdW-DF2": [0.0, 0.0, 0.0], "optB88-vdW": [0.0, 0.0, 0.0], "spread": [0.0, 0.0, 0.0]}}, "reactions": [{"equation": "MoCl₅ → MoCl₄* + Cl*", "note": "By r²SCAN+rVV10 at 250 °C its product mostly falls back, so its rate rests on the assumed further step, and would be higher if that is quicker.", "vibrations": "from the clean face and estimated", "over_its_transition_state_from_the_bound_molecule": {"log10_prefactor_per_second_at_400_C": 13.2, "arrhenius_activation_energy_eV_at_400_C": {"r²SCAN+rVV10": 0.56, "rev-vdW-DF2": 0.26, "optB88-vdW": 0.29}, "log10_rate_constant_per_second": {"r²SCAN+rVV10": [7.8, 9.0, 9.8], "rev-vdW-DF2": [10.7, 11.2, 11.6], "optB88-vdW": [10.5, 11.1, 11.5], "spread": [2.9, 2.2, 1.8]}}, "log10_reverse_rate_constant_per_second": {"r²SCAN+rVV10": [8.6, 9.6, 10.3], "rev-vdW-DF2": [10.2, 10.8, 11.3], "optB88-vdW": [10.0, 10.7, 11.2], "spread": [1.6, 1.2, 1.0]}, "log10_rate_of_first_reaching_its_product_per_site_per_second": {"r²SCAN+rVV10": [4.1, 4.1, 4.0], "rev-vdW-DF2": [4.1, 4.1, 4.0], "optB88-vdW": [4.1, 4.1, 4.0], "spread": [0.0, 0.0, 0.0]}, "log10_rate_per_site_per_second": {"r²SCAN+rVV10": [-0.8, -0.6, -0.5], "rev-vdW-DF2": [0.5, 0.4, 0.3], "optB88-vdW": [0.5, 0.4, 0.3], "spread": [1.3, 1.0, 0.8]}}]}}, "notes_on_the_results": {"doubts": ["This five-layer slab takes a (1×2) distortion of up to 0.5 Å, which is calculated and not a measured one, and an adsorbate can change it."]}, "run_times": ["annealing of the layer with the learned potential PET-MAD and D3(BJ) (101 atoms): 206 s on 16 vCPUs (AMD EPYC).", "search for the precursor's poses on the layer with the learned potential PET-MAD and D3(BJ) (107 atoms): 427 s on 16 vCPUs (AMD EPYC).", "search for the precursor's reaction in the layer with the learned potential PET-MAD and D3(BJ) (107 atoms): 1,955 s on 16 vCPUs (AMD EPYC).", "r²SCAN+rVV10 relaxation of a molecule in the DFT code, with the learned potential PET-MAD choosing the steps (6 atoms): 102 s on 8 vCPUs (AMD EPYC).", "r²SCAN+rVV10 single point of a molecule in the DFT code, with a search for lower electronic states (6 atoms): 49 s on 8 vCPUs (AMD EPYC).", "r²SCAN+rVV10 relaxation, with the learned potential PET-MAD choosing the steps, 6 runs (101 to 107 atoms): 54 to 1,097 s each on 16 vCPUs (AMD EPYC, Intel Xeon).", "anneals by molecular dynamics, and relaxations with a learned potential, and not DFT, 2 runs (107 atoms): 159 to 172 s each on one shared H100.", "r²SCAN+rVV10 single point, with a search for lower electronic states, 4 runs (101 to 107 atoms): 412 to 453 s each on 16 vCPUs (AMD EPYC, Intel Xeon).", "r²SCAN+rVV10 search for a saddle in the DFT code, with the learned potential PET-MAD choosing the steps, 2 runs (107 atoms): 1,020 to 1,310 s each on 16 vCPUs (AMD EPYC, Intel Xeon).", "rev-vdW-DF2 single point, with a search for lower electronic states, 4 runs (101 to 107 atoms): 197 to 1,302 s each on 16 vCPUs (AMD EPYC, Intel Xeon).", "optB88-vdW single point, with a search for lower electronic states, 4 runs (101 to 107 atoms): 159 to 594 s each on 16 vCPUs (AMD EPYC, Intel Xeon).", "rev-vdW-DF2 single point of a molecule in the DFT code, with a search for lower electronic states (6 atoms): 35 s on 8 vCPUs (AMD EPYC).", "optB88-vdW single point of a molecule in the DFT code, with a search for lower electronic states (6 atoms): 52 s on 8 vCPUs (AMD EPYC)."]}